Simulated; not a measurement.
{"material": "amorphous SiO₂/largely crystalline HfO₂ with an oxide layer of 50% Mg and 50% Nb, at 10.9×10¹⁴ cations/cm²", "family": "thinner and thicker dipole layers between amorphous silica and largely crystalline hafnia", "design": {"dopant": "Mg", "codopant": "Nb", "share": 50, "cations": 12}, "added_cations_1e14_per_cm2": {"Mg": 5.44, "Nb": 5.44}, "method": "Learned potentials made this structure. NEP89 quenched the two films, and PET-MAD relaxed them, and then, with every mass set to 25 u, melted the middle of the stack at 5000 K, held it at 3200 K for 4.5 ps, cooled it to 1400 K in 9 ps and then to 100 K, and relaxed it. r²SCAN at 500 eV (PAW, Γ point, dipole correction) then relaxed it for up to 12 steps, towards 0.12 eV/Å. Atoms tagged 0 stayed where the potentials put them, and those tagged 2 moved as one body. The undoped stacks' and crystalline oxides' values were calculated beforehand in the DFT code, with the same PAW files. A threshold shift is the vacuum step of a blank, which is the same stack with a layer of HfO₂, less this stack's. The blank's layer has as many cations as this one. What HSE06 adds to the blank is taken from a blank with eight. No cell was tested for whether bonds still join the silica to the hafnia.", "check_against_measurements": "At this dose the method failed its check. With La, Al and Y, mean shifts from the blank were 0.37 V off, where predicting no shift gives 0.29, though the three came out in the measured order. From the stack with no layer, which wasn't the check's zero, they were 0.20 V off. The measured values were interpolated or scaled from other doses, and the other elements and quantities are unchecked at this one. Measured with Mg alone, in other stacks: −0.2 V (Ritzenthaler et al., ICICDT 2015) and −0.5 V (Sato et al., VLSI Symposium 2008), both at unknown doses. No measured shift was compared for Nb.", "limits": "There is no silicon channel, gate metal or fixed charge, and the layer was put at the interface by hand. The potentials have no explicit long-range electrostatics. PET-MAD's energies favour large dipoles more than r²SCAN's do, so it probably exaggerates differences between layers. The slab's free faces can set its gap. The melt's height is fixed by an assumed volume for each oxide, which the added thickness mostly repeats.", "note": "This is one small glass. Its step scatters from glass to glass by 0.6 to 1.2 V, depending on the layer, so only the mean of many is a prediction. A state's shares are as the DFT code divides it among the atoms, and another division would give other shares.", "zero_of_the_shifts": "The blank only adds HfO₂ to HfO₂, which should shift nothing, yet its vacuum step lies 0.41 ± 0.05 V from that of the stack with no layer, for an unknown cause. So the zero of these shifts is unsure by about that much, and those from the blank were mostly more negative than the measured ones. This layer's mean shift is negative from the blank and positive from the stack with no layer, so the calculation doesn't show which way it moves a threshold.", "threshold_shift_of_all_cells_V": {"mean": -0.16, "standard_error": 0.075, "cells": 128, "mean_from_the_stack_with_no_layer": 0.25}, "r2SCAN": {"vacuum_step_hafnia_less_silica_eV": -1.547, "slab_gap_eV": 3.571, "highest_filled_state_shares": {"Si": 0.03, "O": 0.95, "Hf": 0.0, "Nb": 0.0, "Mg": 0.02}, "lowest_empty_state_shares": {"Si": 0.0, "O": 0.35, "Hf": 0.04, "Nb": 0.6, "Mg": 0.01}, "threshold_shift_V": -0.066, "largest_force_left_eV_per_angstrom": 0.095, "dopants": {"Mg": {"effective_coordination_number": 4.49, "oxygen_bond_angstrom": 2.047, "share_of_its_oxygens_on_Si": 0.26, "share_of_its_oxygens_on_Hf": 0.43}, "Nb": {"effective_coordination_number": 4.26, "oxygen_bond_angstrom": 1.901, "share_of_its_oxygens_on_Si": 0.19, "share_of_its_oxygens_on_Hf": 0.42}}, "Si_O_Si_bridges": 44, "oxygens_on_one_Si": 8, "O_O_bonds": 0}, "structure_from_the_learned_potentials": {"cell_angstrom": [10.5, 10.5, 30.0], "elements": "Si O Si O O Si Si O Si O O O O Si O Si O O O O Si O Si O O Si Si Si O O O O Si O O Si O O O Si O O O Si O Si O O O O O O O Si Si O O O O O O O Si Si Si O Si O O Si O O Hf Hf Hf Hf Hf O O O Hf Hf O Hf Hf O O O O O O Hf O O O O O O Hf Hf O Hf O O O O O O Hf O O O Hf O Hf O Hf Hf O O O O O Hf O Hf O O O O O Hf Hf O Hf Hf O O O O O O O O O O O Nb Mg O O Nb O O O O O Nb O Mg O O Mg O O Nb Mg Nb O O Mg Mg Nb O O O O", "tags": "111100101001000000000101111000010101001010100010101100110001111111110011222122222111221121121212111112121112121222121121221212121221122121112122111111111111111111111111111111111", "positions_angstrom": [[7.286, 4.786, 9.101], [6.904, 3.156, 13.69], [1.671, 2.26, 10.369], [0.948, 8.469, 12.635], [0.617, 8.298, 5.711], [5.634, 7.336, 8.391], [5.566, 2.269, 14.056], [6.863, 6.361, 8.841], [6.988, 10.126, 14.32], [8.092, 10.269, 7.787], [0.619, 5.64, 5.846], [4.906, 7.995, 9.692], [3.835, 1.949, 5.22], [0.667, 4.243, 6.676], [4.625, 6.351, 7.565], [8.202, 0.136, 6.192], [4.425, 3.103, 7.462], [7.179, 9.641, 5.38], [0.771, 4.534, 8.275], [8.822, 2.155, 8.421], [4.677, 1.736, 8.3], [6.376, 4.086, 10.206], [8.435, 2.931, 7.054], [2.524, 9.01, 9.367], [9.13, 3.857, 12.319], [1.829, 7.537, 9.346], [4.046, 1.381, 11.369], [1.352, 7.004, 6.307], [7.817, 1.752, 6.07], [5.42, 7.312, 5.219], [9.778, 3.491, 6.354], [0.533, 10.194, 10.548], [3.579, 0.453, 5.863], [7.732, 0.13, 12.944], [2.006, 3.444, 6.244], [5.019, 8.8, 11.099], [9.753, 10.49, 5.712], [1.272, 7.04, 7.94], [4.253, 8.099, 12.326], [5.799, 8.831, 5.785], [4.496, 10.344, 11.282], [2.869, 7.014, 5.758], [2.448, 1.593, 11.637], [7.788, 0.97, 8.835], [6.238, 1.427, 8.624], [0.658, 9.84, 6.208], [8.795, 4.625, 9.785], [2.009, 0.063, 5.654], [0.563, 5.108, 10.875], [0.725, 9.852, 7.817], [7.986, 0.552, 10.386], [6.614, 8.912, 11.257], [3.978, 0.544, 7.441], [3.627, 3.347, 6.066], [0.135, 8.797, 11.285], [1.832, 1.273, 9.082], [5.976, 8.555, 7.378], [4.214, 4.76, 5.467], [7.401, 4.099, 7.577], [0.475, 7.66, 10.212], [9.071, 8.862, 11.531], [4.26, 1.911, 9.865], [9.847, 4.052, 10.873], [1.624, 4.922, 9.644], [7.847, 9.881, 11.512], [0.971, 4.522, 17.501], [1.427, 10.229, 9.193], [0.44, 6.19, 15.392], [4.566, 9.791, 5.302], [4.319, 6.324, 5.962], [0.106, 2.604, 10.633], [2.623, 6.199, 9.783], [6.692, 4.373, 23.249], [9.279, 2.62, 24.348], [4.029, 9.622, 24.34], [2.422, 4.414, 19.37], [9.281, 9.62, 24.345], [8.132, 0.873, 24.773], [5.283, 6.121, 22.765], [2.561, 6.122, 22.96], [1.445, 4.373, 23.252], [5.107, 6.165, 20.626], [1.16, 7.956, 21.092], [10.291, 2.581, 20.644], [9.278, 6.119, 24.347], [5.323, 4.376, 24.724], [6.124, 8.748, 14.187], [9.101, 4.34, 20.848], [0.073, 7.875, 24.714], [4.034, 9.355, 18.787], [6.4, 4.39, 21.071], [1.446, 7.873, 23.244], [1.388, 9.688, 19.154], [8.131, 4.373, 24.776], [1.151, 2.22, 14.545], [0.072, 4.368, 24.722], [7.252, 5.841, 15.095], [1.161, 0.896, 21.056], [2.447, 7.838, 19.389], [2.457, 0.956, 19.122], [1.162, 4.306, 21.05], [6.694, 7.868, 23.246], [3.652, 6.091, 19.062], [2.558, 2.625, 22.964], [6.418, 0.817, 21.1], [3.763, 2.839, 18.816], [6.836, 4.072, 17.333], [0.034, 2.615, 22.766], [4.961, 2.65, 20.676], [7.813, 6.119, 22.954], [6.338, 7.841, 21.207], [5.28, 2.631, 22.764], [6.696, 0.873, 23.246], [2.558, 9.624, 22.952], [10.368, 9.672, 20.553], [5.322, 0.874, 24.713], [7.646, 0.854, 19.413], [5.151, 9.496, 20.713], [8.132, 7.866, 24.773], [9.153, 5.831, 18.746], [7.808, 2.624, 22.959], [2.882, 7.876, 24.771], [6.411, 2.606, 19.287], [4.029, 2.624, 24.35], [9.182, 7.873, 20.476], [1.443, 0.872, 23.246], [9.116, 0.863, 20.839], [2.882, 0.871, 24.771], [9.034, 9.866, 18.751], [0.031, 9.624, 22.76], [5.323, 7.873, 24.717], [8.014, 7.746, 18.748], [7.635, 4.35, 19.362], [2.882, 4.376, 24.781], [4.03, 6.123, 24.35], [10.19, 6.091, 20.704], [5.281, 9.618, 22.757], [2.884, 10.352, 14.213], [8.947, 2.613, 18.896], [6.65, 6.188, 19.236], [0.038, 6.118, 22.767], [3.86, 4.357, 20.881], [0.072, 0.868, 24.72], [7.805, 9.62, 22.964], [2.7, 7.572, 14.532], [1.693, 7.54, 17.41], [6.655, 8.09, 17.166], [5.449, 9.516, 17.462], [10.109, 3.292, 13.981], [1.139, 6.185, 19.35], [1.168, 2.534, 19.104], [0.506, 7.892, 14.411], [2.465, 3.616, 9.997], [3.91, 0.844, 20.533], [9.253, 7.805, 14.175], [5.847, 0.773, 14.559], [4.372, 9.163, 16.051], [1.586, 0.769, 15.577], [9.056, 3.539, 15.627], [7.186, 3.621, 11.838], [3.866, 7.889, 20.865], [6.13, 0.765, 17.525], [7.645, 7.768, 15.387], [2.766, 1.006, 17.031], [6.622, 9.46, 19.295], [3.925, 8.8, 14.135], [5.288, 2.604, 17.45], [7.26, 4.129, 15.524], [0.605, 9.474, 15.434], [0.075, 1.054, 16.718], [10.285, 2.891, 17.368], [9.556, 9.829, 16.774], [0.338, 6.325, 17.286], [4.818, 2.191, 12.59], [9.304, 7.726, 17.114], [5.246, 3.104, 15.436], [7.993, 9.898, 15.541]]}, "structure_after_r2SCAN": {"cell_angstrom": [10.5, 10.5, 30.0], "elements": "Si O Si O O Si Si O Si O O O O Si O Si O O O O Si O Si O O Si Si Si O O O O Si O O Si O O O Si O O O Si O Si O O O O O O O Si Si O O O O O O O Si Si Si O Si O O Si O O Hf Hf Hf Hf Hf O O O Hf Hf O Hf Hf O O O O O O Hf O O O O O O Hf Hf O Hf O O O O O O Hf O O O Hf O Hf O Hf Hf O O O O O Hf O Hf O O O O O Hf Hf O Hf Hf O O O O O O O O O O O Nb Mg O O Nb O O O O O Nb O Mg O O Mg O O Nb Mg Nb O O Mg Mg Nb O O O O", "tags": "111100101001000000000101111000010101001010100010101100110001111111110011222122222111221121121212111112121112121222121121221212121221122121112122111111111111111111111111111111111", "positions_angstrom": [[7.244, 4.776, 9.103], [6.665, 2.997, 13.623], [1.476, 2.264, 10.416], [0.622, 8.346, 12.578], [0.617, 8.298, 5.711], [5.634, 7.336, 8.391], [5.293, 2.129, 13.918], [6.863, 6.361, 8.841], [6.612, 9.93, 14.188], [8.092, 10.269, 7.787], [0.619, 5.64, 5.846], [4.758, 7.973, 9.594], [3.835, 1.949, 5.22], [0.667, 4.243, 6.676], [4.625, 6.351, 7.565], [8.202, 0.136, 6.192], [4.425, 3.103, 7.462], [7.179, 9.641, 5.38], [0.771, 4.534, 8.275], [8.822, 2.155, 8.421], [4.677, 1.736, 8.3], [6.304, 4.088, 10.194], [8.435, 2.931, 7.054], [2.4, 9.036, 9.488], [9.026, 4.066, 12.438], [1.753, 7.538, 9.366], [3.855, 1.31, 11.295], [1.352, 7.004, 6.307], [7.817, 1.752, 6.07], [5.42, 7.312, 5.219], [9.778, 3.491, 6.354], [0.314, 10.151, 10.54], [3.579, 0.453, 5.863], [7.491, -0.051, 12.904], [2.006, 3.444, 6.244], [4.799, 8.74, 11.018], [9.753, 10.49, 5.712], [1.272, 7.04, 7.94], [3.903, 7.983, 12.122], [5.799, 8.831, 5.785], [4.328, 10.283, 11.289], [2.869, 7.014, 5.758], [2.264, 1.479, 11.596], [7.788, 0.97, 8.835], [6.238, 1.427, 8.624], [0.658, 9.84, 6.208], [8.723, 4.633, 9.841], [2.009, 0.063, 5.654], [0.485, 5.148, 10.911], [0.725, 9.852, 7.817], [7.892, 0.489, 10.376], [6.392, 8.835, 11.183], [3.978, 0.544, 7.441], [3.627, 3.347, 6.066], [-0.106, 8.72, 11.188], [1.607, 1.303, 9.111], [5.976, 8.555, 7.378], [4.214, 4.76, 5.467], [7.401, 4.099, 7.577], [0.324, 7.626, 10.114], [8.829, 8.723, 11.391], [4.14, 1.846, 9.816], [9.747, 4.126, 10.984], [1.55, 4.92, 9.687], [7.641, 9.786, 11.441], [0.451, 4.177, 17.282], [1.289, 10.238, 9.242], [-0.052, 5.744, 15.089], [4.566, 9.791, 5.302], [4.319, 6.324, 5.962], [-0.059, 2.649, 10.751], [2.538, 6.203, 9.836], [5.97, 4.037, 23.044], [8.557, 2.284, 24.143], [3.307, 9.286, 24.135], [1.803, 4.09, 19.183], [8.56, 9.283, 24.14], [7.41, 0.537, 24.568], [4.561, 5.785, 22.56], [1.839, 5.786, 22.755], [0.723, 4.037, 23.046], [4.451, 5.84, 20.425], [0.484, 7.608, 20.873], [9.627, 2.247, 20.448], [8.556, 5.782, 24.142], [4.601, 4.04, 24.519], [5.711, 8.584, 14.002], [8.444, 4.018, 20.672], [-0.649, 7.539, 24.509], [3.454, 8.97, 18.562], [5.71, 4.064, 20.868], [0.724, 7.537, 23.039], [0.763, 9.347, 18.934], [7.409, 4.037, 24.57], [0.749, 2.214, 14.633], [-0.65, 4.032, 24.516], [6.805, 5.649, 14.959], [0.479, 0.553, 20.846], [1.817, 7.514, 19.179], [1.805, 0.633, 18.898], [0.487, 4.005, 20.838], [5.972, 7.532, 23.04], [3.03, 5.765, 18.864], [1.836, 2.289, 22.759], [5.728, 0.488, 20.889], [3.155, 2.543, 18.616], [6.265, 3.828, 17.211], [-0.688, 2.279, 22.56], [4.304, 2.32, 20.461], [7.091, 5.783, 22.749], [5.641, 7.511, 21.011], [4.558, 2.295, 22.559], [5.974, 0.537, 23.041], [1.836, 9.287, 22.747], [9.709, 9.334, 20.34], [4.6, 0.538, 24.508], [7.008, 0.522, 19.224], [4.499, 9.161, 20.5], [7.41, 7.53, 24.568], [8.547, 5.481, 18.532], [7.086, 2.288, 22.754], [2.16, 7.54, 24.566], [5.794, 2.284, 19.11], [3.307, 2.288, 24.145], [8.521, 7.531, 20.265], [0.721, 0.536, 23.041], [8.446, 0.524, 20.659], [2.16, 0.535, 24.566], [8.446, 9.53, 18.557], [-0.691, 9.288, 22.555], [4.601, 7.537, 24.512], [7.426, 7.393, 18.513], [6.998, 4.034, 19.195], [2.16, 4.04, 24.576], [3.309, 5.787, 24.145], [9.558, 5.758, 20.484], [4.559, 9.282, 22.552], [2.387, 10.173, 14.049], [8.331, 2.276, 18.72], [6.046, 5.888, 19.075], [-0.684, 5.782, 22.562], [3.184, 4.025, 20.703], [-0.65, 0.532, 24.514], [7.083, 9.284, 22.758], [2.31, 7.336, 14.334], [1.09, 7.176, 17.128], [6.106, 7.794, 16.95], [4.9, 9.212, 17.282], [10.042, 3.838, 14.257], [0.511, 5.87, 19.101], [0.545, 2.226, 18.931], [0.11, 7.644, 14.269], [2.338, 3.596, 10.104], [3.241, 0.507, 20.292], [8.867, 7.567, 13.995], [5.515, 0.617, 14.39], [3.895, 8.963, 15.81], [1.103, 0.6, 15.404], [8.647, 3.483, 15.687], [7.096, 3.806, 11.897], [3.177, 7.568, 20.67], [5.568, 0.462, 17.365], [7.208, 7.559, 15.203], [2.282, 0.693, 16.867], [6.029, 9.119, 19.122], [3.456, 8.635, 13.918], [4.736, 2.334, 17.25], [6.844, 3.954, 15.445], [0.162, 9.212, 15.289], [-0.4, 0.752, 16.591], [9.713, 2.564, 17.225], [9.122, 9.516, 16.635], [-0.233, 5.942, 17.05], [4.562, 2.166, 12.485], [8.772, 7.37, 16.885], [4.873, 2.92, 15.276], [7.555, 9.634, 15.445]]}, "run_times": ["melt and quench of 2 cells with the learned potential PET-MAD, 64 runs (177 atoms): 2,523 to 6,088 s each on 4 vCPUs (AMD EPYC, Intel Xeon).", "r²SCAN relaxation, 128 runs (177 atoms): 108 to 919 s each on 16 vCPUs (AMD EPYC, Intel Xeon).", "HSE06 single point, 4 runs (177 atoms): 481 to 632 s each on 16 vCPUs (AMD EPYC)."]}